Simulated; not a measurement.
{"formula": "K3PaCl7", "space_group": "Cm", "property": "magnetic ground state among collinear orders", "method": {"name": "r²SCAN+rVV10", "program": "dft", "known_error": "On compounds of Ce, Yb and the actinides in our tests, it told rightly whether a magnet has a net moment or is an antiferromagnet in 29 of 41, and gave moments to 30 of 43 that have no magnetic order. Its competing phases and elements may have used any of our builds. Put on one zero, their energies agreed within 0.13 meV per atom in nine of ten, but about one magnetic run in fifty ended in another state."}, "notes": ["The moments are spins alone, and a site's is that within a sphere whose radius is about 0.4 of its atom's shortest bond.", "The values with spin–orbit coupling rest on a further run, with no atom moved and the spins started along c. All the others leave it out.", "Few compounds of Pa have been made, so a missing competing phase is likelier than usual.", "A partly filled 5f shell has several states in r²SCAN, and a calculation can end in one that is up to 0.1 eV per atom above the lowest, with another gap and another ranking of the magnetic orders.", "The moments on protactinium are the spins alone, without the orbital moment, which opposes the spin and is usually as large or larger. The real moments on protactinium, and their order, may be quite different, or they may vanish.", "r²SCAN puts the filled 5f levels of protactinium too high and the empty ones too low, so the real gap may be much wider than r²SCAN's, as it was by 1.5 to 2 eV in our tests of three dioxides.", "With spin–orbit coupling a gap in r²SCAN+rVV10 is usually too narrow, so it needn't be nearer the real one than the gap without."], "caution": "Some of these results are doubtful; see the notes after them.", "structure": {"cell": {"a": 10.536, "b": 9.779, "c": 8.093, "beta": 125.68}, "sites": [["K", "2a", 0, 0, 0], ["K", "4b", -0.0035, 0.2763, 0.4095], ["Pa", "2a", 0.4464, 0, 0.8566], ["Cl", "2a", 0.143, 0, 0.476], ["Cl", "2a", 0.3033, 0, 0.0425], ["Cl", "2a", 0.6367, 0, 0.7399], ["Cl", "4b", 0.1453, 0.3264, 0.1639], ["Cl", "4b", 0.3785, 0.2575, 0.6913]], "relaxed_in": "r²SCAN+rVV10", "starting_structure": "a calculated one from the Alexandria database"}, "values": {"magnetic_order": "ferromagnetic", "kind_of_order_is_decided_in_this_method": false, "net_moment_μB_per_formula_unit": 1.0, "magnetisation_T": 0.034, "site_moments_μB": {"Pa": 0.92}, "with_spin_orbit": {"sizes_of_spin_moments_μB": {"Pa": 0.85}, "net_spin_moment_μB_per_formula_unit": 0.93}, "without_it_on_the_same_k_points": {"sizes_of_spin_moments_μB": {"Pa": 0.92}, "net_spin_moment_μB_per_formula_unit": 1.0}}, "ground_state": {"method": "r²SCAN+rVV10", "program": "dft", "energy_above_hull_meV_per_atom": 28}, "notes_on_the_results": {"notes": ["The magnetic order is undecided, since the lowest states are too close to rank with confidence. One of them has opposed spins and no net moment, and the values are for another. The spins lie 7.2 Å or more apart and hardly couple, so they would be paramagnetic at all but the lowest temperatures.", "This is the lowest state found from seven collinear starts. With the full k-points, and relaxed only where that promised a gain, the best other state, in which the share of Pa–Pa pairs that are opposed is half at 7.19 Å and none at 8.09 Å, lies within 0.1 meV per Pa of it."]}}